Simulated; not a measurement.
{"formula": "Pt8Ga2As", "space_group": "P4/mmm", "property": "electric field gradients and quadrupole couplings", "method": {"name": "r²SCAN", "program": "dft", "known_error": "In our tests on 74 crystals, 83 quadrupole couplings of various elements lay typically 10% from the measured ones, and within 25% four times in five, though small ones can be far off."}, "notes": ["The gradients are for atoms at rest. Vzz is the tensor's principal value of largest size. A coupling is the size of eQVzz/h, for the isotope's tabulated quadrupole moment Q (Stone, IAEA, INDC(NDS)-0833, 2021). A site's number counts its element's sites in the structure's order.", "Spin–orbit coupling is left out, which can move the gradients at and beside Pt. In our tests it moved some heavy elements' by next to nothing, and Bi's in Bi₂Se₃ by over half."], "caution": "Some of these results are doubtful; see the notes after them.", "values": {"sites": {"Pt1": {"Vzz_1e21_V_per_m2": null}, "Pt2": {"Vzz_1e21_V_per_m2": null}, "Pt3": {"Vzz_1e21_V_per_m2": null}, "Ga": {"Vzz_1e21_V_per_m2": -0.23, "asymmetry": 0.0, "isotope": "69Ga", "quadrupole_coupling_size_MHz": 0.948, "highest_NQR_line_MHz": 0.474}, "As": {"Vzz_1e21_V_per_m2": 1.87, "asymmetry": 0.0, "Vzz_axis": "along c", "isotope": "75As", "quadrupole_coupling_size_MHz": 14.1, "highest_NQR_line_MHz": 7.04}}}, "structure": {"cell": {"a": 3.933, "c": 10.987}, "sites": [["Pt", "2e", 0, 0.5, 0.5], ["Pt", "2g", 0, 0, 0.3236], ["Pt", "4i", 0, 0.5, 0.1456], ["Ga", "2h", 0.5, 0.5, 0.3239], ["As", "1a", 0, 0, 0]], "relaxed_in": "r²SCAN", "starting_structure": "a calculated one, made by putting other elements into a structure from the Materials Project or the Crystallography Open Database and relaxing it with the learned potential PET-OMat"}, "ground_state": {"method": "r²SCAN", "program": "dft", "energy_above_hull_meV_per_atom": 21, "magnetic_order": "none"}, "notes_on_the_results": {"notes": ["In 10²¹ V/m², Vzz comes out as −12.4 (asymmetry 0.09) at Pt1, −11.2 (asymmetry 0.00) at Pt2 and +9.12 (asymmetry 0.56) at Pt3. That isn't given as a value, since it's what is left of large parts that cancel, on which our codes have disagreed.", "By Löwdin's projections, As's p orbital along the axis of Vzz holds 1.18 electrons, and the two across it 1.20 each on average. These counts move charge from anions to cations, so they compare only between sites with like neighbours, and to about 0.03 electron. In our tests an imbalance of under 0.2 electron followed the gradient poorly.", "At Ga, a coarser mesh of k-points may change the gradient by up to a quarter, or by 0.04 × 10²¹ V/m² where it is small."]}, "run_times": {"this_property": ["r²SCAN single point with electric field gradients (11 atoms, 1,024 k-points): 12 s on 16 vCPUs (AMD EPYC).", "r²SCAN single point with electric field gradients (11 atoms, 486 k-points): 22 s on 4 vCPUs (AMD EPYC).", "r²SCAN single point (11 atoms, 486 k-points): 32 s on 4 vCPUs (AMD EPYC).", "Together these used 6.8 vCPU-minutes."]}}